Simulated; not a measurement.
{"material": "amorphous SiO₂/largely crystalline HfO₂ with an oxide layer of 50% Eu and 50% Nb", "family": "dipole layers between amorphous silica and largely crystalline hafnia", "design": {"dopant": "Eu", "codopant": "Nb", "share": 50}, "added_cations_1e14_per_cm2": {"Eu": 3.63, "Nb": 3.63}, "method": "Learned potentials made this structure. NEP89 quenched the two films, and PET-MAD relaxed them, and then, with every mass set to 25 u, melted the middle of the stack at 5000 K, held it at 3200 K for 4.5 ps, cooled it to 1400 K in 9 ps and then to 100 K, and relaxed it. r²SCAN in VASP at 420 eV (PAW, Γ point, dipole correction) then relaxed it for up to 12 steps, towards 0.12 eV/Å. Atoms tagged 0 stayed where the potentials put them, and those tagged 2 moved as one body. A threshold shift is the vacuum step of a blank, which is the same stack with a layer of HfO₂, less this stack's. The learned potential is poor for open 4f shells, so it melted Y in place of Eu, and only the DFT relaxation tells the two apart. There Eu is trivalent, with its 4f electrons held in the core, so their levels are left out of the gap. Our DFT code has no PAW file of Eu, Gd or Yb with 4f in the core, so VASP calculated these cells. The undoped ones are our DFT code's.", "check_against_measurements": "This method missed its check: for six elements, differences between mean shifts were 0.32 V off, where 0.25 was allowed and predicting no change gives 0.44. That supports a large change's direction, and not its size. The other quantities are unchecked. No measured shift was compared for Eu. No measured shift was compared for Nb.", "limits": "There is no silicon channel, gate metal or fixed charge, and the layer was put at the interface by hand. The potentials have no explicit long-range electrostatics. PET-MAD's energies favour large dipoles more than r²SCAN's do, so it probably exaggerates differences between layers. The slab's free faces can set its gap. The melt's height is fixed by an assumed volume for each oxide, which the added thickness mostly repeats.", "note": "This is one small glass. Its step scatters from glass to glass by 0.6 to 1.2 V, depending on the layer, so only the mean of many is a prediction. A state's shares are of its weight inside VASP's PAW spheres, and another division would give other shares.", "zero_of_the_shifts": "The blank only adds HfO₂ to HfO₂, which should shift nothing, yet its vacuum step lies 0.26 ± 0.05 V from that of the stack with no layer, for an unknown cause. So the zero of these shifts is unsure by about that much, and those from the blank were mostly more negative than the measured ones. This layer's mean shift is negative from the blank and positive from the stack with no layer, so the calculation doesn't show which way it moves a threshold.", "threshold_shift_of_all_cells_V": {"mean": -0.213, "standard_error": 0.067, "cells": 127, "mean_from_the_stack_with_no_layer": 0.052}, "r2SCAN": {"vacuum_step_hafnia_less_silica_eV": -1.426, "slab_gap_eV": 3.065, "highest_filled_state_shares": {"O": 0.92, "Si": 0.0, "Hf": 0.05, "Nb": 0.02, "Eu": 0.02}, "lowest_empty_state_shares": {"O": 0.16, "Si": 0.0, "Hf": 0.04, "Nb": 0.78, "Eu": 0.03}, "threshold_shift_V": 0.011, "largest_force_left_eV_per_angstrom": 0.192, "dopants": {"Eu": {"effective_coordination_number": 5.5, "oxygen_bond_angstrom": 2.319, "share_of_its_oxygens_on_Si": 0.41, "share_of_its_oxygens_on_Hf": 0.55}, "Nb": {"effective_coordination_number": 5.6, "oxygen_bond_angstrom": 1.999, "share_of_its_oxygens_on_Si": 0.3, "share_of_its_oxygens_on_Hf": 0.6}}, "Si_O_Si_bridges": 42, "oxygens_on_one_Si": 12, "O_O_bonds": 0}, "structure_from_the_learned_potentials": {"cell_angstrom": [10.5, 10.5, 29.0], "elements": "O O O O O Si Si O Si Si Si O Si Si O O O Si O Si Si O O Si Si Si O O O O O Si O O O O O O O O Si O O O Si O O O O O O O O Si O O O Si Si O Si Si Si O Si O Si O O O O O Hf O O O Hf O Hf O O O O O O O Hf O O O Hf Hf O O O O Hf O O O O O O Hf Hf O Hf O Hf O O Hf O O Hf Hf O O Hf O Hf O Hf O Hf O Hf O O Hf O Hf O O Hf O O O O O O O Hf Hf Nb O O O Eu O O O O O Nb Eu Eu O O O O O O Eu Nb O Nb O", "tags": "101011000000111100101101001100010011001110100001010111001011010010110110211222221212112212212221212111111112222111222112211211122212121221211211111111111111111111111111", "positions_angstrom": [[9.488, 7.451, 10.107], [6.463, 9.793, 5.008], [8.302, 6.09, 12.052], [7.145, 3.904, 5.388], [7.915, 7.159, 15.169], [9.353, 0.804, 8.775], [5.062, 9.721, 5.846], [4.737, 3.018, 5.932], [2.286, 0.317, 5.925], [1.471, 7.931, 7.194], [6.609, 5.971, 8.281], [3.157, 4.156, 7.662], [3.6, 4.658, 11.501], [8.558, 6.152, 10.493], [1.195, 8.078, 8.76], [4.668, 3.736, 10.647], [5.326, 6.929, 7.906], [5.747, 4.28, 6.123], [2.819, 7.603, 12.64], [3.699, 2.698, 7.121], [0.144, 8.576, 9.879], [4.683, 0.654, 14.236], [3.79, 0.089, 5.289], [4.033, 6.92, 13.401], [8.681, 3.822, 5.956], [6.807, 9.943, 8.275], [9.927, 9.992, 9.525], [4.593, 5.827, 12.255], [4.597, 8.189, 5.736], [6.177, 4.528, 7.674], [0.676, 4.201, 8.3], [4.141, 2.384, 9.874], [8.748, 3.639, 7.576], [8.982, 10.395, 5.068], [2.951, 4.012, 12.813], [7.032, 6.134, 9.823], [1.889, 9.407, 6.637], [8.011, 6.479, 7.56], [9.758, 2.205, 9.498], [7.724, 0.724, 8.716], [2.167, 4.117, 9.008], [4.516, 2.015, 8.34], [2.697, 2.255, 15.751], [9.978, 0.842, 7.285], [9.97, 1.032, 5.669], [5.452, 10.163, 7.385], [8.366, 7.775, 5.246], [2.509, 2.66, 9.737], [2.732, 6.909, 6.942], [1.14, 8.84, 11.109], [0.962, 0.732, 5.061], [3.836, 9.513, 11.373], [4.793, 1.213, 10.719], [2.418, 9.057, 12.061], [9.45, 2.54, 5.309], [2.49, 1.681, 6.799], [6.273, 10.36, 12.319], [7.912, 9.303, 5.587], [5.283, 10.213, 11.017], [6.12, 9.53, 9.76], [9.066, 6.73, 6.3], [9.304, 6.205, 15.235], [4.341, 6.862, 6.597], [4.889, 5.607, 5.692], [6.233, 0.448, 13.845], [9.337, 5.275, 5.618], [9.719, 3.706, 8.864], [6.629, 0.626, 18.345], [0.046, 7.358, 6.63], [2.563, 5.146, 10.257], [9.25, 4.777, 9.958], [7.828, 9.237, 7.22], [9.594, 9.371, 22.452], [1.535, 5.982, 19.971], [4.056, 3.861, 18.465], [0.206, 0.621, 22.173], [6.925, 7.62, 23.543], [5.774, 2.371, 23.983], [4.334, 2.369, 22.463], [2.966, 9.362, 23.925], [9.378, 9.44, 20.328], [0.522, 5.871, 23.988], [9.207, 4.253, 18.383], [5.774, 5.874, 23.983], [6.541, 4.023, 17.899], [9.285, 2.303, 20.231], [6.926, 4.121, 23.548], [2.964, 5.865, 23.936], [4.086, 9.444, 20.28], [0.207, 4.119, 22.176], [9.591, 2.371, 22.455], [2.786, 7.581, 19.879], [2.928, 0.619, 21.978], [5.454, 4.119, 22.167], [2.965, 2.361, 23.941], [1.511, 9.292, 20.067], [9.592, 5.871, 22.451], [4.108, 2.204, 20.326], [0.522, 2.368, 23.992], [7.162, 1.71, 14.326], [6.817, 6.087, 19.481], [4.68, 9.16, 16.505], [8.746, 2.256, 16.542], [5.397, 2.325, 18.633], [0.044, 5.745, 18.489], [3.377, 6.358, 14.782], [8.013, 0.643, 19.887], [5.455, 7.617, 22.157], [4.337, 5.867, 22.462], [2.932, 7.607, 21.977], [8.213, 2.374, 23.92], [8.127, 7.666, 19.88], [7.122, 8.619, 17.459], [4.081, 5.8, 20.24], [1.674, 7.616, 23.562], [1.672, 4.116, 23.568], [8.182, 4.121, 21.964], [4.049, 0.626, 18.233], [5.093, 5.597, 18.337], [8.182, 0.625, 21.963], [6.922, 0.621, 23.546], [9.269, 5.862, 20.335], [2.658, 0.657, 19.86], [8.213, 9.371, 23.913], [2.573, 4.092, 19.831], [1.564, 2.331, 20.032], [5.398, 9.494, 18.636], [2.929, 4.108, 21.984], [0.523, 9.368, 23.99], [4.339, 9.367, 22.454], [5.453, 7.578, 13.877], [1.674, 0.617, 23.564], [10.412, 9.297, 16.538], [0.21, 7.621, 22.168], [7.885, 4.22, 19.795], [5.774, 9.371, 23.976], [8.214, 5.875, 23.915], [10.173, 6.007, 16.541], [8.184, 7.619, 21.961], [9.307, 0.296, 18.308], [6.823, 9.237, 20.053], [5.452, 0.621, 22.161], [7.151, 3.21, 15.744], [3.925, 0.848, 16.041], [6.392, 8.11, 15.831], [5.435, 2.112, 16.477], [9.728, 10.189, 14.307], [3.206, 5.753, 17.179], [3.538, 4.084, 14.908], [8.475, 4.821, 14.837], [1.36, 0.462, 18.198], [4.368, 7.643, 18.499], [6.808, 2.482, 20.058], [5.476, 6.61, 16.506], [0.524, 8.968, 14.642], [6.815, 5.754, 13.453], [8.592, 0.166, 16.116], [6.841, 9.796, 14.888], [10.286, 7.217, 14.318], [2.266, 8.73, 15.589], [9.671, 7.692, 18.572], [1.852, 7.907, 17.994], [1.276, 4.149, 18.254], [10.484, 2.382, 18.291], [0.238, 9.404, 18.55], [5.731, 4.251, 14.662], [3.291, 7.524, 16.625], [1.744, 9.818, 13.326]]}, "structure_after_r2SCAN": {"cell_angstrom": [10.5, 10.5, 29.0], "elements": "O O O O O Si Si O Si Si Si O Si Si O O O Si O Si Si O O Si Si Si O O O O O Si O O O O O O O O Si O O O Si O O O O O O O O Si O O O Si Si O Si Si Si O Si O Si O O O O O Hf O O O Hf O Hf O O O O O O O Hf O O O Hf Hf O O O O Hf O O O O O O Hf Hf O Hf O Hf O O Hf O O Hf Hf O O Hf O Hf O Hf O Hf O Hf O O Hf O Hf O O Hf O O O O O O O Hf Hf Nb O O O Eu O O O O O Nb Eu Eu O O O O O O Eu Nb O Nb O", "tags": "101011000000111100101101001100010011001110100001010111001011010010110110211222221212112212212221212111111112222111222112211211122212121221211211111111111111111111111111", "positions_angstrom": [[9.415, 7.456, 9.996], [6.463, 9.793, 5.008], [8.33, 6.109, 12.025], [7.145, 3.904, 5.388], [7.984, 6.753, 15.024], [9.356, 0.801, 8.78], [5.062, 9.721, 5.846], [4.737, 3.018, 5.932], [2.286, 0.317, 5.925], [1.471, 7.931, 7.194], [6.609, 5.971, 8.281], [3.157, 4.156, 7.662], [3.442, 4.331, 11.552], [8.56, 6.151, 10.467], [1.198, 8.095, 8.761], [4.545, 3.378, 10.784], [5.326, 6.929, 7.906], [5.747, 4.28, 6.123], [2.68, 7.375, 12.639], [3.699, 2.698, 7.121], [0.099, 8.548, 9.85], [4.486, 0.052, 14.094], [3.79, 0.089, 5.289], [3.905, 6.597, 13.3], [8.681, 3.822, 5.956], [6.807, 9.943, 8.275], [9.954, 10.001, 9.53], [4.429, 5.539, 12.152], [4.597, 8.189, 5.736], [6.177, 4.528, 7.674], [0.676, 4.201, 8.3], [4.017, 2.139, 9.861], [8.748, 3.639, 7.576], [8.982, 10.395, 5.068], [2.785, 3.716, 12.865], [7.015, 6.077, 9.833], [1.889, 9.407, 6.637], [8.011, 6.479, 7.56], [9.755, 2.206, 9.497], [7.719, 0.711, 8.755], [2.144, 4.012, 8.981], [4.516, 2.015, 8.34], [2.36, 1.632, 15.563], [9.978, 0.842, 7.285], [9.97, 1.032, 5.669], [5.452, 10.163, 7.385], [8.366, 7.775, 5.246], [2.414, 2.495, 9.625], [2.732, 6.909, 6.942], [1.022, 8.656, 11.16], [0.962, 0.732, 5.061], [3.791, 9.056, 11.149], [4.534, 0.834, 10.593], [2.404, 8.833, 11.973], [9.45, 2.54, 5.309], [2.49, 1.681, 6.799], [6.136, 9.966, 12.176], [7.912, 9.303, 5.587], [5.173, 9.886, 10.871], [6.139, 9.346, 9.661], [9.066, 6.73, 6.3], [9.328, 5.728, 14.862], [4.341, 6.862, 6.597], [4.889, 5.607, 5.692], [6.036, -0.08, 13.73], [9.337, 5.275, 5.618], [9.719, 3.702, 8.858], [6.484, 0.079, 17.968], [0.046, 7.358, 6.63], [2.505, 4.928, 10.3], [9.257, 4.775, 9.948], [7.828, 9.237, 7.22], [9.447, 8.838, 22.059], [1.395, 5.455, 19.627], [3.94, 3.336, 18.115], [0.06, 0.088, 21.779], [6.779, 7.088, 23.15], [5.627, 1.838, 23.589], [4.188, 1.836, 22.07], [2.819, 8.829, 23.532], [9.256, 8.91, 19.92], [0.375, 5.338, 23.595], [9.099, 3.767, 18.017], [5.628, 5.341, 23.589], [6.416, 3.49, 17.551], [9.161, 1.79, 19.846], [6.779, 3.588, 23.155], [2.818, 5.333, 23.543], [3.933, 8.918, 19.938], [0.061, 3.586, 21.782], [9.444, 1.838, 22.062], [2.632, 7.039, 19.541], [2.782, 0.086, 21.584], [5.308, 3.586, 21.773], [2.819, 1.828, 23.548], [1.378, 8.755, 19.738], [9.446, 5.338, 22.058], [3.988, 1.642, 19.947], [0.376, 1.835, 23.599], [6.979, 1.178, 14.157], [6.683, 5.512, 19.197], [4.694, 8.61, 16.308], [8.611, 1.87, 16.174], [5.228, 1.764, 18.246], [-0.068, 5.239, 18.123], [3.2, 6.016, 14.645], [7.881, 0.152, 19.495], [5.309, 7.084, 21.764], [4.19, 5.334, 22.069], [2.785, 7.074, 21.583], [8.066, 1.842, 23.527], [7.952, 7.148, 19.45], [6.978, 7.851, 17.476], [3.93, 5.265, 19.896], [1.527, 7.083, 23.168], [1.526, 3.583, 23.175], [8.035, 3.588, 21.57], [3.895, 0.059, 17.885], [4.989, 5.069, 18.054], [8.035, 0.092, 21.57], [6.776, 0.089, 23.152], [9.136, 5.37, 19.95], [2.523, 0.129, 19.498], [8.066, 8.839, 23.52], [2.44, 3.585, 19.454], [1.461, 1.816, 19.62], [5.299, 8.967, 18.39], [2.783, 3.576, 21.591], [0.376, 8.836, 23.596], [4.192, 8.834, 22.061], [5.359, 7.164, 13.782], [1.528, 0.084, 23.17], [10.329, 8.809, 16.124], [0.063, 7.089, 21.774], [7.785, 3.676, 19.43], [5.628, 8.838, 23.582], [8.067, 5.342, 23.522], [10.205, 5.432, 16.157], [8.037, 7.086, 21.567], [9.163, -0.21, 17.902], [6.714, 8.787, 19.81], [5.306, 0.088, 21.768], [6.88, 2.715, 15.528], [3.461, 0.107, 15.767], [6.389, 7.544, 15.682], [5.114, 1.686, 16.15], [9.713, 9.655, 13.774], [3.12, 5.268, 16.964], [3.4, 3.553, 15.022], [8.408, 4.421, 14.434], [1.274, -0.107, 17.817], [4.257, 7.119, 18.228], [6.688, 1.947, 19.644], [5.43, 5.993, 16.225], [0.55, 8.547, 14.317], [6.706, 5.319, 13.15], [8.582, -0.207, 15.592], [6.736, 9.271, 14.709], [10.362, 6.745, 14.006], [2.352, 8.66, 15.476], [9.53, 7.15, 18.155], [1.688, 7.359, 17.661], [1.198, 3.679, 17.86], [10.409, 1.885, 17.816], [0.081, 8.877, 18.226], [5.612, 3.798, 14.418], [3.217, 7.096, 16.378], [1.899, 9.689, 13.242]]}, "run_times": ["melt and quench of 2 cells with the learned potential PET-MAD, 64 runs (168 atoms): 2,501 to 6,194 s each on 4 vCPUs (AMD EPYC, Intel Xeon).", "r²SCAN relaxation in VASP, 128 runs (168 atoms): 1,434 to 18,487 s each on 16 vCPUs (AMD EPYC, Intel Xeon).", "HSE06 single point in VASP, 4 runs (168 atoms): 1,682 to 2,807 s each on 16 vCPUs (AMD EPYC, Intel Xeon)."]}